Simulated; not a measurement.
{"formula": "Ba4In3Ge", "space_group": "Pmm2", "property": "orbital make-up of the electronic states", "method": {"name": "r²SCAN, with Löwdin's projections of the states", "program": "our DFT code", "known_error": "In our tests on 61 crystals, our DFT code and VASP agreed within 0.05 eV on a centre and 1 point on a share nine times in ten, but another choice of orbitals often changes a share by 10 to 60% of itself, and typically moves a centre by 0.1 eV, or by 0.3 for an early metal's d and 0.7 for a metal's p."}, "notes": ["Our DFT code projects the states on free atoms' orbitals, made orthogonal by Löwdin's method, and our own script averages over energy, so counts and shares are approximate.", "A shell's centre is the mean energy of the middle 80% of its filled states, over all its element's atoms, and its marks are the means around their 10% and 90% points. Its count includes its share of the bonds, so a formally empty shell has one too.", "Energies are from the Fermi level, and states are counted down to −17 eV. A shell may have gaps between its marks, so its centre is a mean and needn't be a level. Weight in a distant band can pull a mark far out, and the centre too.", "Densities of states are of both spins, and are converged to about 5%, except beside narrow peaks and in dips. Those at the Fermi level are averaged over about 0.1 eV, so beside a steep edge they take in its tail.", "The rest of the states lies in shells that aren't named, such as most elements' outer s, or in no orbital, as between the atoms. Most metals' empty p shells aren't projected on, so their neighbours' counts and shares take in part of that weight.", "The empty d shell of Ba is projected on for the shares, and not for the counts.", "The d shell of Ba is wide enough to take in part of the neighbours' states, so its weight at the Fermi level can be too high.", "These states are calculated without spin–orbit coupling, which would split Ba 5p and In 5p."], "caution": "The crystal's structure or ground state is in some doubt; see the notes after the results.", "structure": {"cell": {"a": 4.8, "b": 5.036, "c": 13.116}, "sites": [["Ba", "1a", 0, 0, 0], ["Ba", "1b", 0, 0.5, 0.4916], ["Ba", "1c", 0.5, 0, 0.262], ["Ba", "1d", 0.5, 0.5, 0.7894], ["In", "1a", 0, 0, 0.7062], ["In", "1b", 0, 0.5, 0.1956], ["In", "1c", 0.5, 0, 0.5698], ["Ge", "1d", 0.5, 0.5, 0.0664]], "relaxed_in": "r²SCAN", "starting_structure": "a calculated one from the Alexandria database"}, "values": {"filled_shells": {"Ba 5p": {"electrons_per_atom": 6.0, "centre_eV": -14.2, "lower_mark_eV": -14.5, "upper_mark_eV": -14.0}, "In 5s": {"electrons_per_atom": 1.5, "centre_eV": -5.09, "lower_mark_eV": -7.0, "upper_mark_eV": -2.8}, "In 5p": {"electrons_per_atom": 2.7, "centre_eV": -1.42, "lower_mark_eV": -6.4, "upper_mark_eV": -0.4}, "Ge 4s": {"electrons_per_atom": 1.6, "centre_eV": -7.67, "lower_mark_eV": -8.3, "upper_mark_eV": -4.8}, "Ge 4p": {"electrons_per_atom": 3.7, "centre_eV": -1.36, "lower_mark_eV": -4.0, "upper_mark_eV": -0.5}}, "states_at_the_fermi_level_per_eV_per_atom": 0.21, "mean_states_per_eV_per_atom_in_ranges_from_the_fermi_level": {"−1.5 to 0 eV": 0.8, "−0.3 to 0 eV": 0.22, "0 to 0.3 eV": 0.66, "0 to 1.5 eV": 0.8}, "shares_at_the_fermi_level_percent": {"In 5p": 46, "Ba 5d": 40, "Ge 4p": 4, "In 5s": 2, "the rest": 7}, "states_at_the_fermi_level_per_eV_per_atom_of_its_element": {"Ba 5d": 0.17, "In 5s": 0.01, "In 5p": 0.26, "Ge 4s": 0.005, "Ge 4p": 0.073}}, "ground_state": {"method": "r²SCAN", "program": "our DFT code", "energy_above_hull_meV_per_atom": 36, "magnetic_order": "antiferromagnetic"}, "notes_on_the_results": {"notes": ["Within 1.5 eV of the Fermi level the density of states, per eV and atom and averaged over about 0.1 eV, is highest (1.33) at −0.55 eV. It stays above half of that from −1.68 to −0.33 eV, which reaches beyond those 1.5 eV. Within 1.5 eV of the Fermi level it is lowest (0.16) at −0.05 eV.", "The remaining notes are on the crystal's structure and ground state.", "Only some starts reach its moments, and DFT often gives such a metal moments that the real one lacks, so this one's may not be real.", "In its magnetic order, a distortion shifts atoms by up to 0.01 Å, which is averaged out in the structure that is given."]}, "run_times": {"this_property": ["Our DFT code, r²SCAN single point with density of states, 2 runs (16 atoms, 96 k-points, 490-point k-mesh for the density of states, spin-polarised): 6.6 to 7.5 min each on 16 vCPUs (AMD EPYC).", "Of these, the runs added for the analysis of the shells (methods run: r²SCAN) used 1.8 vCPU-hours.", "Of these, the runs added for the analysis of the Fermi level (methods run: r²SCAN) used 2.0 vCPU-hours.", "A calculation may also rest on runs that weren't added for it."]}}